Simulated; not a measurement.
{"formula": "K3Ta(O2)4", "space_group": "I-42m", "property": "Bader charges", "method": {"name": "r²SCAN, with Bader's analysis of the density", "program": "our DFT code", "known_error": "In our tests on over 100 crystals, our DFT code's and VASP's mean charges of an element differed by 0.01 e in the median, and by about 0.3 e at most, in perchlorates, where our DFT code's match a calculation with all the electrons."}, "notes": ["A Bader charge is not an oxidation state: in a salt it's usually smaller, and in an alloy it also counts how the atoms share the space.", "Our own script averages the atoms' charges, and gives any maximum of the density on a bond between two like atoms of a non-metal or metalloid to those atoms.", "The values leave out spin–orbit coupling.", "The remaining notes are on the crystal's structure and ground state.", "In a wide-gap oxide of Ti, V, Nb, Ta, Mo or W, the gap in r²SCAN is typically 0 to 15% below the measured edge of absorption, by our tests."], "structure": {"cell": {"a": 6.811, "c": 7.763}, "sites": [["K", "2a", 0, 0, 0], ["K", "4d", 0, 0.5, 0.25], ["Ta", "2b", 0, 0, 0.5], ["O", "8i", 0.1399, 0.1399, 0.3095], ["O", "8i", 0.2127, 0.2127, 0.4796]], "relaxed_in": "r²SCAN", "starting_structure": "a calculated one from the Materials Project"}, "values": {"mean_charges_e": {"K": 0.88, "Ta": 2.92, "O": -0.7}, "mean_basin_volumes_Å3": {"K": 19.0, "Ta": 8.9, "O": 14.3}}, "ground_state": {"method": "r²SCAN", "program": "our DFT code", "energy_above_hull_meV_per_atom": 122, "magnetic_order": "none"}, "run_times": {"this_property": ["Our DFT code, r²SCAN single point with Bader charges (12 atoms, 6×6×6 k-mesh): 12 s on 4 vCPUs (AMD EPYC)."]}}